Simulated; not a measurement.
{"formula": "UFe2Ge2", "space_group": "I4/mmm", "property": "Bader charges", "method": {"name": "r²SCAN, with Bader's analysis of the density", "program": "our DFT code", "known_error": "In our tests on over 100 crystals, our DFT code's and VASP's mean charges of an element differed by 0.01 e in the median, and by about 0.3 e at most, in perchlorates, where our DFT code's match a calculation with all the electrons."}, "notes": ["A Bader charge is not an oxidation state: in a salt it's usually smaller, and in an alloy it also counts how the atoms share the space.", "Our own script averages the atoms' charges, and gives any maximum of the density on a bond between two like atoms of a non-metal or metalloid to those atoms.", "Electrons between the atoms, as in an electride, count as an atom's unless the density has a maximum there.", "The values leave out spin–orbit coupling.", "The remaining notes are on the crystal's structure and ground state.", "A partly filled 5f shell has several states in r²SCAN, and a calculation can end in one that is up to 0.1 eV per atom above the lowest, with another gap and another ranking of the magnetic orders. In our tests, r²SCAN's volumes for metals with moments on uranium ran from 4% too small to 7% too large.", "DFT can miss strong correlation in the 5f bands of uranium, so the real states at the Fermi level may be quite different.", "r²SCAN can give a metal moments that are too large, or that the real one lacks, and can choose the wrong order."], "caution": "The crystal's structure or ground state is in some doubt; see the notes after the results.", "structure": {"cell": {"a": 4.041, "c": 10.395}, "sites": [["U", "2a", 0, 0, 0], ["Fe", "4d", 0, 0.5, 0.25], ["Ge", "4e", 0, 0, 0.3816]], "relaxed_in": "r²SCAN", "starting_structure": "a calculated one from the Materials Project"}, "values": {"mean_charges_e": {"U": 1.48, "Fe": 0.14, "Ge": -0.87}, "mean_basin_volumes_Å3": {"U": 21.2, "Fe": 13.4, "Ge": 18.5}}, "ground_state": {"method": "r²SCAN", "program": "our DFT code", "energy_above_hull_meV_per_atom": 0, "magnetic_order": "ferrimagnetic"}, "notes_on_the_results": {"notes": ["The remaining notes are on the crystal's structure and ground state.", "Learned potentials relaxed some other structures of this formula and put them higher, and DFT didn't calculate them, so one may still be lower.", "The ground state's moments on uranium are the spins alone, without the orbital moments that spin–orbit coupling brings. The real moments on uranium, and their order, may be quite different, and in many such metals they vanish."]}, "run_times": {"this_property": ["Our DFT code, r²SCAN single point with Bader charges (5 atoms, 1,125 k-points, spin-polarised): 43 s on 4 vCPUs (AMD EPYC)."]}}